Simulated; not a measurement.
{"formula": "KZnPO4", "space_group": "Pna2_1", "property": "surface energy and band edges", "of": {"face": "(0 1 0)", "termination": "K, with O at 0.16 Å beneath it as cut"}, "method": {"name": "r²SCAN on a slab", "program": "dft"}, "notes": ["The cut breaks 26.6 K–O (2.96 to 3.24 Å) and 4.4 Zn–O (1.93 Å) bonds per nm², for the two new faces together.", "The slab is bare and stoichiometric. A learned potential (PET-OMat) chose its cut and starting positions, from which r²SCAN relaxed it, with its middle held.", "The remaining notes are on the crystal's structure and ground state.", "A real form can lie above another if it is made at high pressure or temperature. DFT can also misrank two forms, as r²SCAN puts rutile above anatase, and hcp Co above bcc.", "The gap in r²SCAN is typically 20 to 30% too narrow, by our tests."], "caution": "Some of these results are doubtful; see the notes after them.", "structure": {"cell": {"a": 8.513, "b": 8.991, "c": 5.305}, "sites": [["K", "4a", 0.0029, 0.236, 0], ["Zn", "4a", 0.1965, 0.5845, 0.0092], ["P", "4a", 0.2087, 0.4238, 0.506], ["O", "4a", 0.0303, 0.4214, 0.48], ["O", "4a", 0.2178, 0.9366, 0.7398], ["O", "4a", 0.235, 0.7815, 0.1404], ["O", "4a", 0.2375, 0.0592, 0.1637]], "relaxed_in": "r²SCAN", "starting_structure": "a calculated one from the Materials Project", "slab": {"atoms": 84, "thickness_A": 27.0, "surface_cell": {"a": 5.3, "b": 8.51, "gamma": 90.0}}}, "values": {"surface_energy_J_per_m2": null, "ionisation_energy_eV": null, "electron_affinity_eV": null}, "ground_state": {"method": "r²SCAN", "program": "dft", "energy_above_hull_meV_per_atom": 10, "magnetic_order": "none"}, "notes_on_the_results": {"notes": ["More than 3.5 Å below the face, neighbouring atoms move 0.8 Å against each other as the slab relaxes, so it may no longer be a piece of this crystal. So its figures are unreliable, and none is given as a value.", "The remaining notes are on the crystal's structure and ground state.", "The crystal lies 10 meV per atom above another structure of this formula, one from the Materials Project in space group P6_3."], "on_the_method": {"known_error": "None applies, since it gives no value."}}, "run_times": {"this_property": ["The learned potential PET-OMat, first guess at the structure, which DFT may not use (28 atoms): 12 s on 4 vCPUs (Intel Xeon).", "The learned potential PET-OMat, screening and relaxations of candidate slabs, 3 runs (at most 128 atoms): from 4.0 min (1 face) to 17 min (13 faces) on 16 vCPUs (Intel Xeon), summing to 28 min.", "r²SCAN relaxation in a fixed cell, 8 runs (8 k-points, cell with vacuum): from 23 s (56 atoms, 6 steps) to 1.8 min (84 atoms, 8 steps) on 16 vCPUs (AMD EPYC), summing to 7.0 min.", "r²SCAN single point, 9 runs (cell with vacuum): from 10 s (56 atoms, 6 k-points) to 43 s (84 atoms, 12 k-points) on 16 vCPUs (AMD EPYC), summing to 4.2 min.", "r²SCAN single point, 3 runs (28 atoms): from 47 s to 51 s (both of those: 36 k-points) on 4 vCPUs (Intel Xeon), summing to 2.5 min.", "r²SCAN single point with band energies, 4 runs (84 atoms, cell with vacuum): from 68 s (8 k-points, bands at 18 k-points) to 3.2 min (12 k-points, bands at 29 k-points) on 16 vCPUs, summing to 7.5 min.", "r²SCAN single point with band energies (28 atoms, 16 k-points, bands at 1 k-point): 11 s on 4 vCPUs (AMD EPYC).", "HSE06 single point with band energies (28 atoms, 16 k-points, bands at 2 k-points): 61 s on 16 vCPUs (AMD EPYC).", "HSE06 single point (56 atoms, 6 k-points, cell with vacuum): 77 s on 16 vCPUs (AMD EPYC).", "Together these used 13 vCPU-hours.", "These runs were for 4 cuts of its faces together."]}}